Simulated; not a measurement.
{"formula": "Na2MgCl4", "space_group": "Pbam", "property": "Bader charges", "method": {"name": "r²SCAN, with Bader's analysis of the density", "program": "our DFT code", "known_error": "In our tests on over 100 crystals, our DFT code's and VASP's mean charges of an element differed by 0.01 e in the median, and by about 0.3 e at most, in perchlorates, where our DFT code's match a calculation with all the electrons."}, "notes": ["A Bader charge is not an oxidation state: in a salt it's usually smaller, and in an alloy it also counts how the atoms share the space.", "Our own script averages the atoms' charges, and gives any maximum of the density on a bond between two like atoms of a non-metal or metalloid to those atoms.", "The remaining notes are on the crystal's structure and ground state.", "The gap of a halide in r²SCAN is typically 25 to 35% too narrow, by our tests."], "caution": "The crystal's structure or ground state is in some doubt; see the notes after the results.", "structure": {"cell": {"a": 6.88, "b": 11.881, "c": 3.799}, "sites": [["Na", "4g", 0.0838, 0.3193, 0], ["Mg", "2b", 0, 0, 0.5], ["Cl", "4g", 0.2373, 0.0443, 0], ["Cl", "4h", 0.1218, 0.8046, 0.5]], "relaxed_in": "r²SCAN", "starting_structure": "a calculated one from the Materials Project"}, "values": {"mean_charges_e": {"Na": 0.89, "Mg": 1.74, "Cl": -0.88}, "mean_basin_volumes_Å3": {"Na": 9.5, "Mg": 5.6, "Cl": 32.2}}, "ground_state": {"method": "r²SCAN", "program": "our DFT code", "energy_above_hull_meV_per_atom": 8, "magnetic_order": "none"}, "notes_on_the_results": {"notes": ["The remaining notes are on the crystal's structure and ground state.", "Learned potentials relaxed some other structures of this formula and put them higher, and DFT didn't calculate them, so one may still be lower."]}, "run_times": {"this_property": ["Our DFT code, r²SCAN single point with Bader charges (14 atoms, 120 k-points): 18 s on 4 vCPUs (AMD EPYC)."]}}